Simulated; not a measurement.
{"formula": "Y12MgNi6", "space_group": "Im-3", "property": "magnetic ground state among collinear orders", "method": {"name": "r²SCAN", "program": "dft", "known_error": "On metals of V to Ni other than oxides and halides in our tests, it told rightly whether a magnet has a net moment or is an antiferromagnet in 82 of 96, made strong magnets' net moments 14% too large on average, and gave moments to 13 of 22 that have no magnetic order. Its competing phases and elements may have used any of our builds. Put on one zero, their energies agreed within 0.13 meV per atom in nine of ten, but about one magnetic run in fifty ended in another state."}, "notes": ["The moments are spins alone, and a site's is that within a sphere whose radius is about 0.4 of its atom's shortest bond."], "caution": "Some of these results are doubtful; see the notes after them.", "structure": {"cell": {"a": 9.781}, "sites": [["Y", "24g", 0, 0.1881, 0.3058], ["Mg", "2a", 0, 0, 0], ["Ni", "12e", 0.1198, 0, 0.5]], "relaxed_in": "r²SCAN", "starting_structure": "a calculated one from the Alexandria database"}, "values": {"magnetic_order": "ferromagnetic", "kind_of_order_is_decided_in_this_method": false, "net_moment_μB_per_formula_unit": 1.75, "magnetisation_T": 0.044, "site_moments_μB": {"Ni": 0.06}, "spin_polarisation_at_fermi_level_percent": -2, "list_of_orders": [{"order": "parallel spins", "energy_meV_per_magnetic_atom": 0}, {"order": "no moments", "energy_meV_per_magnetic_atom": 0.8}]}, "ground_state": {"method": "r²SCAN", "program": "dft", "energy_above_hull_meV_per_atom": 6}, "notes_on_the_results": {"notes": ["By their coarse meshes of k-points, the list's energies can be several meV off.", "The polarisation is averaged over about 0.1 eV, and is negative since it favours the minority spin.", "The magnetic order is undecided, since the lowest states are too close to rank with confidence. One of them has no moments, and the values are for another. DFT often gives a metal weak moments that the real one lacks, so this one's may not be real.", "This is the lowest state found from eight collinear starts. The list's distances and energies, per Y or Ni atom, are from rougher runs with fewer k-points, on the structure relaxed from parallel spins. With the full k-points, and relaxed only where that promised a gain, the best other state lies 0.5 meV per Y or Ni atom higher."]}}